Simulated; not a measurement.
{"formula": "WO3", "space_group": "P2_1/c", "property": "point defect", "of": {"defect": "interstitial Li"}, "method": {"name": "HSE06 supercell at one k-point, with the atoms relaxed from where r²SCAN left them after a search in PBEsol, and corrected for its size, with r²SCAN's changes of energy in a larger supercell of 160 atoms", "program": "VASP 6.6.1, with our DFT code for the band gap and the permittivities, and pydefect 0.10.1 for the correction", "known_error": "This sort of defect wasn't checked systematically, but donors' levels deeper than 0.1 eV were 0.3 eV from measured ones on average, and anion vacancies' 0.5 eV; those tests had no larger supercell and no relaxation in the hybrid."}, "notes": ["Charges from +1 to −1 were calculated, in a supercell of 64 atoms whose images lie 10.4 Å apart. There, at one mean-value k-point, away from Γ, VASP relaxed 14 defect structures with PBEsol, and then, with r²SCAN, the best at each charge that the defect held. A relaxation stops, often at its first step in the second functional, once it is predicted to gain under 4 meV more in the first or 8 meV in the second, and that gain is counted. One that runs out of steps may have up to 50 meV left. The size correction (after Kumagai and Oba) uses a static permittivity of 10 to 60 by axis.", "Only its likeliest places were calculated, so a lower one may have been missed. Only the nearest neighbours are listed, so longer bonds may be left out.", "In such a compound of W, HSE06's gap may be too wide as well as too narrow, and the levels' depths err with it.", "The remaining notes are on the crystal's structure and ground state.", "The gap in r²SCAN is typically 20 to 30% too narrow, by our tests."], "caution": "Some of these results are doubtful; see the notes after them.", "structure": {"cell": {"a": 5.285, "b": 5.193, "c": 7.742, "beta": 91.37}, "sites": [["W", "4e", 0.2458, 0.2351, 0.2139], ["O", "4e", 0.0395, 0.5372, 0.2827], ["O", "4e", 0.2482, 0.1849, 0.4941], ["O", "4e", 0.4687, 0.5315, 0.7173]], "relaxed_in": "r²SCAN", "starting_structure": "a calculated one from the Materials Project"}, "values": {"host_band_gap_eV": 3.07, "stable_charges": [1, 0], "transition_levels": [{"charges": "+1/0", "above_valence_band_eV": null, "below_conduction_band_eV": null}]}, "ground_state": {"method": "r²SCAN", "program": "our DFT code", "energy_above_hull_meV_per_atom": 0, "magnetic_order": "none"}, "notes_on_the_results": {"notes": ["VASP then relaxed the perfect cell and two of the defect's structures in HSE06, on the same lattice. The perfect cell's atoms moved by up to 0.06 Å, which gained 0.15 eV, and the defect's structures were given the same moves beforehand. The valence-band top is the perfect cell's highest level, moved by r²SCAN's step from its k-point to the true top. The gap of 3.07 eV is HSE06's by our DFT code on r²SCAN's structure, less the 0.02 eV by which relaxing narrowed it at the cell's k-point. These values leave out spin–orbit coupling, which narrows the ground state's gap by 0.02 eV.", "A carrier that is widely spread in r²SCAN isn't shown to be localised in the hybrid. In so small a cell its exchange with itself and the size correction then make its level too deep, so that isn't settled.", "With r²SCAN, VASP also relaxed the states that are stable or nearly so in a larger supercell, of 160 atoms whose images lie 13.9 Å apart, and corrected them likewise. That changed their energies by +0.05 eV at +1. HSE06 wasn't run in that cell, and its energies at those charges are given the same changes.", "As the Fermi level rises through the gap, the defect's charge goes from +1 to 0. (+1/0) isn't settled, and came out 2.76 eV above the valence-band top and 0.30 eV below the conduction-band bottom. No negative state was found to be stable in the gap.", "Counting from the valence-band top, the study from r²SCAN's energies, in HSE06's gap of 3.09 eV on r²SCAN's structure, has (+1/0) shallow, about 0.016 eV from the conduction-band bottom by a hydrogen-like model.", "At a charge of +1, it has 6 O at 2.15 to 2.36 Å. At a charge of 0, with one unpaired electron and 84% of the atoms' spin on eight W, it has 6 O at 2.18 to 2.37 Å.", "The defect's own relaxation in HSE06 gained 0.02 eV at +1 and 0.15 eV at 0.", "The following capture's numbers are only for information, and aren't settled, since its level isn't. At a charge of 0 the defect can capture a hole from the valence-band top, which frees 2.76 eV. The atoms then move, by 3.3 amu^½ Å in mass-weighted distance, and give 0.45 eV to phonons, so the emission peaks at 2.32 eV. Of that relaxation, 0.18 eV is the correction for the cell's size, mostly for the ions' polarisation beyond it. The motion and its forces are only those within the cell. By the forces that set off that motion, the phonons' mean energy is 39 meV, and so the Huang–Rhys factor is 12. That makes the band 0.31 eV wide at half its height in the cold, and 0.39 eV at 300 K. The two states' parabolas cross 3.0 eV up, which is the classical barrier to capture without light. Any error in HSE06's gap passes into these energies."]}, "run_times": {"this_property": ["Our DFT code, r²SCAN single point (16 atoms, 48 k-points): 5 s on 4 vCPUs (AMD EPYC).", "Our DFT code, HSE06 single point with band energies (16 atoms, 48 k-points, bands at 4 k-points): 72 s on 16 vCPUs (Intel Xeon).", "Our DFT code, r²SCAN single point with band energies (16 atoms, 96 k-points, bands at 4 k-points): 7 s on 4 vCPUs (AMD EPYC).", "Our DFT code, r²SCAN DFPT Γ-point phonons, permittivity and Born charges with their ground state (16 atoms, 72 k-points, further k-points of its own for the field's response): 84 s on 16 vCPUs (Intel Xeon).", "pydefect, finite-size charge corrections, 20 runs: 2 s each on 4 vCPUs (AMD EPYC), summing to 40 s.", "Its runs, timed or not, include those on the perfect crystal, and the semilocal search for the defect's structures."]}}